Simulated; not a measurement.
{"formula": "FeSO4", "space_group": "Cmcm", "property": "altermagnetism and spin splitting", "method": {"name": "r²SCAN+U (U = 2.5 eV on Fe)", "program": "dft", "known_error": "Its classing of a given order agreed with a second analysis for all 137 antiferromagnets in our tests, so it is as sure as the calculated order and structure."}, "notes": ["These values belong to the calculated collinear order, which may well not be the real one, and another order would have others.", "In the calculated order, spins are opposed in half of the Fe–Fe pairs at 3.45 Å and in half at 4.78 Å. The real crystal's pattern can be another.", "The remaining notes are on the crystal's structure and ground state.", "A crystal with this formula and space group has been made, but this one began from another, predicted structure, and needn't have the same arrangement of atoms.", "In our tests on oxides, the gap in r²SCAN with a U missed measured ones by 0.5 eV on average, and was about as often too wide as too narrow.", "r²SCAN+U can choose the wrong magnetic order, or give one to a crystal that really has none."], "caution": "The crystal's structure or ground state is in some doubt; see the notes after the results.", "values": {"is_altermagnet": false, "largest_spin_moment_within_a_sphere_μB": 3.46}, "measured": ["Measured: ordered moment 4.1 μB (orthorhombic, for Fe, 4.2 K)."], "structure": {"cell": {"a": 6.551, "b": 6.965, "c": 6.265}, "sites": [["Fe", "4c", 0, 0.1041, 0.25], ["S", "4c", 0, 0.6811, 0.25], ["O", "8f", 0, 0.1847, 0.5639], ["O", "8g", 0.1816, 0.5594, 0.25]], "relaxed_in": "r²SCAN+U (U = 2.5 eV on Fe)", "starting_structure": "a calculated one from the Alexandria database"}, "ground_state": {"method": "r²SCAN+U", "program": "dft", "energy_above_hull_meV_per_atom": 45, "magnetic_order": "antiferromagnetic"}, "notes_on_the_results": {"notes": ["It isn't an altermagnet, since a translation takes one spin's atoms to the other's, which makes the two spins' bands the same at every k-point. None of the orders that were searched is one.", "The remaining notes are on the crystal's structure and ground state.", "The crystal lies 45 meV per atom above another structure of this formula, one from the Materials Project in space group Cmcm too but with its atoms arranged differently."]}}